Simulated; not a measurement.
{"formula": "Li4FeSbO6", "space_group": "C2", "property": "electric field gradients and quadrupole couplings", "method": {"name": "r²SCAN+U (U = 2.5 eV on Fe)", "program": "dft", "known_error": "In our tests on 74 crystals, none a known magnet or with a U, 83 quadrupole couplings lay typically 10% from the measured ones, but small ones can be far off, and in four salts with nearly degenerate d orbitals Fe's Mössbauer splittings were mostly 1.6 to 3 times too large."}, "notes": ["The gradients are for atoms at rest. Vzz is the tensor's principal value of largest size. A coupling is the size of eQVzz/h, for the isotope's tabulated quadrupole moment Q (Stone, IAEA, INDC(NDS)-0833, 2021). A site's number counts its element's sites in the structure's order.", "Spin–orbit coupling is left out, which can move the gradients at and beside Sb. In our tests it moved some heavy elements' by next to nothing, and Bi's in Bi₂Se₃ by over half.", "The gradients are those of the magnetic state, whose order, uneven filling of the orbitals or slight distortion can give a site a gradient or an asymmetry that the structure's symmetry forbids. Where it makes a site's atoms differ, the largest is given. An NQR line leaves out the hyperfine field of that order, which would split it.", "The remaining notes are on the crystal's structure and ground state.", "In our tests on oxides, the gap in r²SCAN with a U missed measured ones by 0.5 eV on average, and was about as often too wide as too narrow.", "r²SCAN+U can choose the wrong magnetic order, or give one to a crystal that really has none."], "values": {"sites": {"Li1": {"Vzz_1e21_V_per_m2": 0.097, "asymmetry": 0.53, "isotope": "7Li", "quadrupole_coupling_size_MHz": 0.094, "highest_NQR_line_MHz": 0.049}, "Li2": {"Vzz_1e21_V_per_m2": 0.042, "asymmetry": 0.59, "isotope": "7Li", "quadrupole_coupling_size_MHz": 0.041, "highest_NQR_line_MHz": 0.021}, "Li3": {"Vzz_1e21_V_per_m2": -0.108, "asymmetry": 0.35, "isotope": "7Li", "quadrupole_coupling_size_MHz": 0.104, "highest_NQR_line_MHz": 0.053}, "Li4": {"Vzz_1e21_V_per_m2": -0.032, "asymmetry": 0.75, "isotope": "7Li", "quadrupole_coupling_size_MHz": 0.03, "highest_NQR_line_MHz": 0.017}, "Fe": {"Vzz_1e21_V_per_m2": 1.65, "asymmetry": 0.09}, "Sb": {"Vzz_1e21_V_per_m2": -1.75, "asymmetry": 0.77, "Vzz_axis": "at 20° to its shortest bond (to O)", "isotope": "121Sb", "quadrupole_coupling_size_MHz": 23.0, "highest_NQR_line_MHz": 6.31}, "O1": {"Vzz_1e21_V_per_m2": 6.23, "asymmetry": 0.68, "isotope": "17O", "quadrupole_coupling_size_MHz": 3.86, "highest_NQR_line_MHz": 1.08}, "O2": {"Vzz_1e21_V_per_m2": 6.45, "asymmetry": 0.63, "isotope": "17O", "quadrupole_coupling_size_MHz": 3.99, "highest_NQR_line_MHz": 1.12}, "O3": {"Vzz_1e21_V_per_m2": 6.21, "asymmetry": 0.65, "isotope": "17O", "quadrupole_coupling_size_MHz": 3.85, "highest_NQR_line_MHz": 1.08}}}, "structure": {"cell": {"a": 5.173, "b": 8.922, "c": 5.151, "beta": 109.9}, "sites": [["Li", "2a", 0, 0, 0], ["Li", "2a", 0, 0.3187, 0], ["Li", "2a", 0, 0.6673, 0], ["Li", "2b", 0, 0.1607, 0.5], ["Fe", "2b", 0, 0.829, 0.5], ["Sb", "2b", 0, 0.4942, 0.5], ["O", "4c", 0.2242, 0.6578, 0.7348], ["O", "4c", 0.2407, 0.4865, 0.2714], ["O", "4c", 0.2503, 0.8392, 0.2677]], "relaxed_in": "r²SCAN+U (U = 2.5 eV on Fe)", "starting_structure": "a calculated one from the Open Quantum Materials Database"}, "ground_state": {"method": "r²SCAN+U", "program": "dft", "energy_above_hull_meV_per_atom": 0, "magnetic_order": "antiferromagnetic"}, "notes_on_the_results": {"notes": ["By Löwdin's projections, Sb's p orbital along the axis of Vzz holds 0.63 electrons, and the two across it 0.62 each on average. These counts move charge from anions to cations, so they compare only between sites with like neighbours, and to about 0.03 electron. In our tests an imbalance of under 0.2 electron followed the gradient poorly."]}, "run_times": {"this_property": ["r²SCAN+U single point with electric field gradients (24 atoms, 180 k-points, spin-polarised): 73 s on 16 vCPUs (Intel Xeon).", "r²SCAN+U single point (24 atoms, 180 k-points, spin-polarised): 1.9 min on 16 vCPUs (Intel Xeon).", "Together these used 50 vCPU-minutes."]}}